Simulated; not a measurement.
{"property": "core-level binding energies and their shifts (XPS)", "surface": "bare TiN(100)", "species": "H2Se (hydrogen selenide), adsorbed whole. Its Se is bonded to 1 Ti of the surface.", "structure_from": "r²SCAN+rVV10 in our DFT code relaxed it, after a search with a learned potential. It's the lowest structure found in which the adsorbate stays whole, and its reactions, which may lead lower, weren't searched for. In that functional it lies at -0.57 eV from the clean slab and the free adsorbate.", "series": ["Core levels after adsorption of the hydrides of Ge, As, Se and Br on bare TiN(100), changing the element", "Core levels after adsorption of the hydrides of group 16 on bare TiN(100), changing the element", "Core levels after adsorption of H2Se on the metals, nitrides and oxides that meet in selective deposition, changing the surface"], "slab": "The slab was cut from the bulk crystal, with 4 atomic layers. The lowest 2 are held at the bulk's places. Here its cell has 52 Ti, 52 N, Se and 2 H in all, on 1.16 nm², which makes 0.86 of the added species per nm².", "definition": "A binding energy is the energy that takes one electron out of that atom's core shell, with the other electrons relaxed and the nuclei held, as in the main line of an X-ray photoelectron spectrum (XPS). It counts from the Fermi level. For a shift from a gas, the clean face's work function is added. A shift is this line less the other, so that a positive one is a higher binding energy. Its initial-state part is the change in the depth of the shell's Kohn–Sham level without a hole, and its final-state part is the rest, which is negative where the hole is better screened. Satellites, multiplets and vibrations are left out.", "method": "Plane-wave PAW DFT in VASP 6.6.1, in r²SCAN, RPBE and PBEsol, all on that one structure, with a cutoff of 450 eV, real-space projectors, Gaussian smearing of 0.15 eV, a Γ-centred 3×3 mesh, and the Coulomb kernel cut off across the vacuum. The PAW files are Ti_sv, N_GW, Se_GW and H. Each energy is the difference of two self-consistent total energies, with and without the hole (ΔSCF). The hole is spherical and has no spin, and the rest of the core is frozen. The runs have no spin. The electron goes to the Fermi level. Our own classical correction, for a charge and its mirror image with the calculated dipole, takes out the repulsion of the hole's periodic images. Charges are Bader's, from critic2, and count the hole's own. They're only a rough guide to a shift, since a hole makes its atom's basin swell, and the border between two atoms of one element moves easily. So a species' gain of Bader electrons overstates what the hole draws from the slab, most of all where its atom is bonded to the surface. A bond here is a distance within about 0.4 Å of the sum of two covalent radii.", "scale": "The calculation gives only differences, so each functional is made to match one measured line of each element, which no shift depends on: Se 3d5/2 at 53.1 eV from the Fermi level in 2H-NbSe₂ (as given by Merentsov et al., 2023); Ti 2p3/2 at 453.8 eV from the Fermi level in titanium (as given by the X-Ray Data Booklet); N 1s at 405.52 eV in NH3 gas (as given by Jana and Herbert, 2023).", "known_errors": "Our lab check was on faces of metals, clean and with atoms or small molecules. r²SCAN missed 19 measured shifts of the substrate's own top atoms by 0.07 eV on average, or 20% of their mean size (RPBE by 0.06 eV and PBEsol by 0.06 eV), and by 0.1 at most, and had the right sign in 15 of the 15 of 0.2 eV or more. It missed 34 binding energies by 0.20 eV on average, or 0.05% (RPBE by 0.26 eV and PBEsol by 0.27 eV), and by 0.7 at most. In a change of those from one species or surface to another it missed by 0.29 eV, or 23% of the changes' mean size. That met our own marks. It had no case like this one, with such a species on this sort of substrate, so these values' errors may be larger. The scale of Se and Ti is set in a metallic crystal, and carries over to other materials less well. On such scales r²SCAN's binding energies of gases were off from measurements by -0.1 to +0.1 eV for Sn, -1.2 to -0.3 eV for Ti, -1.1 to -0.3 eV for Cr, +0.3 to +0.4 eV for Fe and +0.2 to +0.9 eV for Co (at most 0.3%), and no other element was tested. A distance between such a line and another element's has that error too, and shifts between like compounds should be surer. On the molecules by which we chose the PAW files, r²SCAN's shifts differed on average from those of all-electron PySCF, whose whole core relaxes, by 0.03 eV for Se (2%; 2 molecules; 0.03 eV in the final-state part alone), 0.09 eV for Ti (3%; 3 molecules; 0.10 eV in the final-state part alone) and 0.04 eV for N (1%; 8 molecules; 0.02 eV in the final-state part alone). In tests on Al, Cu or Ru, a line moved by 0.02 eV on average and 0.07 at most with the holes twice as far apart, at the same coverage (6 holes, in PBEsol); by 0.01 eV on average and 0.02 at most with a finer k-mesh (6 holes, in PBEsol); by 0.04 eV on average and 0.14 at most with a cutoff of 600 eV and exact projectors (6 holes, in r²SCAN). At the top of a tall species the holes' distance moved one by 0.11 eV. No thicker slab of a metal was tested. No shift of a surface species from a free molecule was checked against measurements, and such a one also has the error of the face's vacuum level. The lines are for this coverage, and include the field of the species in the other cells. In three PBEsol tests outside metals, a quarter of the coverage moved a line by 0.14 to 0.37 eV, or 14 to 27% of the species' change to the vacuum level. A line also depends on its structure: bonds 0.02 Å shorter moved one molecule's Hf 4f by 0.22 eV.", "substrate": {"about": "Its own lines are of a hole in a supercell of 128 atoms of the bulk crystal, at the slab's calculated lattice. The scales' crystals have lattices of their own, so even a pure metal's line can differ a little from the one that sets its scale.", "binding_energy_eV": {"Ti 2p3/2": {"r²SCAN": 454.73, "RPBE": 454.75, "PBEsol": 454.76}, "N 1s": {"r²SCAN": 397.22, "RPBE": 397.22, "PBEsol": 397.43}}, "clean_face's_work_function_eV": {"r²SCAN": 2.71, "RPBE": 2.63, "PBEsol": 2.91}, "work_function_with_the_species_in_r²SCAN_eV": 2.5}, "lines": [{"line": "Se 3d5/2", "atom": "Se1", "which_is": "Se in H2Se, bonded to 2 H, and to Ti of the surface", "atoms_like_it_with_itself": 1, "bond_lengths_ang": {"H": [1.47, 1.47], "surface Ti": [2.81]}, "height_over_the_clean_face's_outermost_heavy_atom_ang": 2.7, "binding_energy_eV": {"r²SCAN": 56.91, "RPBE": 56.61, "PBEsol": 56.57}, "shifts": [{"from": "free H2Se's Se bonded to 2 H", "eV": {"r²SCAN": -2.85, "RPBE": -3.04, "PBEsol": -2.74}, "initial-state_part_in_r²SCAN_eV": 0.69, "final-state_part_in_r²SCAN_eV": -3.54}], "in_r²SCAN": {"bader_charge_without_and_with_the_hole_e": [0.12, 0.02], "species'_gain_of_bader_electrons_with_the_hole": 0.94, "correction_for_the_hole's_images_already_included_eV": 0.0}}, {"line": "Ti 2p3/2", "atom": "Ti2", "which_is": "surface Ti bonded to 5 N, and to Se of the species", "atoms_like_it_with_itself": 1, "bond_lengths_ang": {"N": [2.06, 2.12, 2.12, 2.13, 2.13], "species Se": [2.81]}, "height_over_the_clean_face's_outermost_heavy_atom_ang": -0.1, "binding_energy_eV": {"r²SCAN": 454.79, "RPBE": 454.79, "PBEsol": 454.79}, "shifts": [{"from": "the substrate's own line", "eV": {"r²SCAN": 0.06, "RPBE": 0.03, "PBEsol": 0.04}, "initial-state_part_in_r²SCAN_eV": 0.13, "final-state_part_in_r²SCAN_eV": -0.07}], "in_r²SCAN": {"bader_charge_without_and_with_the_hole_e": [1.8, 1.43], "correction_for_the_hole's_images_already_included_eV": 0.0}}], "agreement_of_the_functionals": {"shifts_whose_sign_they_agree_on": 1, "shifts_whose_sign_they_disagree_on": 0, "other_shifts_within_0.1_eV_of_zero_in_one_or_more": 1, "their_mean_span": "0.17 eV, or 11% of the shifts' mean size"}, "clean_face's_top_atoms'_binding_energies_in_r²SCAN_eV": ["Ti bonded to 5 N, 0.2 Å deep: 454.80", "Ti bonded to 6 N, 2.2 Å deep: 454.55"], "structure": {"about": "In Å, with z along the outward normal. The atoms with lines are numbered, and the rest of the species and the slab's nearest atoms follow.", "cell_ang": [[10.77, 0.0, 0.0], [0.0, 10.77, 0.0], [0.0, 0.0, 20.0]], "atoms": ["Se1 0.00 0.00 0.00", "Ti2 -0.11 -0.16 -2.81", "H -1.39 -0.30 0.37", "H 0.40 -1.37 0.36", "N -0.11 -0.16 -4.86", "N -2.19 -0.57 -2.72", "N 0.31 -2.24 -2.72", "N 1.98 0.26 -2.71", "N -0.52 1.93 -2.72", "Ti -2.16 -0.57 -4.87", "Ti -0.52 1.90 -4.86", "Ti 0.31 -2.21 -4.87", "Ti 1.95 0.25 -4.86", "Ti -2.60 1.50 -2.87", "Ti -1.76 -2.65 -2.87", "Ti 1.56 2.33 -2.87", "Ti 2.39 -1.82 -2.87"]}, "run_times": ["the ground state of a slab in VASP, in PBEsol and then RPBE and then r²SCAN (107 atoms): 1,770 s on 16 vCPUs (AMD EPYC).", "a core hole of a slab in VASP, in PBEsol and then RPBE and then r²SCAN, 2 runs (107 atoms): 2,765 to 3,414 s each on 16 vCPUs (AMD EPYC)."]}